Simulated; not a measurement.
{"formula": "HgTe", "space_group": "F-43m", "property": "relaxed structure and ground state", "method": {"name": "optB86b-vdW", "program": "VASP 6.6.1", "in_general": "The crystal is relaxed with density functional theory in VASP, a plane-wave PAW code, using optB86b-vdW, a nonlocal van der Waals functional, with spin. DFT starts from a learned potential's guess (PET-MAD or PET-OMat) where that lies near the starting structure, and from the starting structure too where the guess goes far. A few collinear magnetic orders are tried wherever a moment survives, and the relaxation keeps the starting symmetry unless such an order lowers it. All this is at 0 K, for perfectly ordered crystals, without zero-point energy, spin–orbit coupling or a Hubbard U. VASP gives the energies, forces and stresses, and our own optimiser moves the atoms and the cell, with the stress corrected for the finite cutoff."}, "values": {"volume_Å3_per_atom": 35.59, "density_g_per_cm3": 7.66, "formation_energy_eV_per_atom": -0.074, "band_gap_eV": 0.0, "magnetic_order": "none"}, "structure": {"cell": {"a": 6.579}, "sites": [["Hg", "4a", 0, 0, 0], ["Te", "4c", 0.25, 0.25, 0.25]], "relaxed_in": "optB86b-vdW", "starting_structure": "a measured one from the Crystallography Open Database", "before_relaxation": {"space_group": "F-43m", "cell": {"a": 6.46}, "sites": [["Hg", "4a", 0, 0, 0], ["Te", "4c", 0.25, 0.25, 0.25]]}}, "measured": ["Measured at an unlisted temperature: a = 6.460 Å (Delves and Lewis, Journal of Physics and Chemistry of Solids 24, 549, 1963; COD 1537778). The relaxed volume is 5.6% larger."], "notes_on_the_results": {"notes": ["Relaxed HgTe: space group F-43m, 2 atoms in the primitive cell, 35.59 Å³ per atom, 7.66 g/cm³", "Neighbours: Hg has 4 Te at 2.85 Å [HgTe₄ tetrahedron]. Te has 4 Hg at 2.85 Å.", "Formation energy: −0.074 eV per atom, from β-Hg (space group I4/mmm; optB86b-vdW puts this form 20 meV per atom lower than α-Hg) and trigonal Te (space group P3_121).", "Magnetism: no moments. No lower state came from starting with parallel spins.", "Band gap (optB86b-vdW): none, or under 0.05 eV, as the valence and conduction bands touch or nearly do. The density of states at the Fermi level, averaged over about 0.1 eV, is under 0.02 per eV per atom."]}, "run_times": {"this_calculation": ["VASP, optB86b-vdW single point, 3 runs (2 atoms, light settings): from 11 s (8×8×8 k-mesh) to 33 s (8×8×8 k-mesh, spin-polarised) on 16 vCPUs (AMD EPYC), summing to 56 s.", "The learned potential PET-OMat, finite-difference Hessian to precondition DFT's relaxation, 2 runs (2 atoms): 8 to 10 s each on 4 vCPUs (AMD EPYC).", "VASP, optB86b-vdW relaxation, 2 runs (2 atoms, 3 steps): 41 s (9×9×9 k-mesh) and 92 s (12×12×12 k-mesh) on 16 vCPUs (AMD EPYC).", "VASP, optB86b-vdW single point with band energies (2 atoms, 9×9×9 k-mesh, bands at 256 k-points): 51 s on 16 vCPUs (AMD EPYC).", "Together these used 65 vCPU-minutes."]}}